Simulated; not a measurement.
{"property": "binding of a point defect to a dislocation", "host": "BP", "host_structure": "zinc-blende", "dislocation": "30° Shockley partial", "burgers_vector": "1/6⟨112⟩, 1.85 Å long", "line": "⟨110⟩", "glide_plane": "{111}", "core": "B core", "form": "glide set, with its core atoms paired along the line", "defect": "Se in place of P", "series": ["Substitutes for P, and its vacancy, at the 30° Shockley partial (B core) in BP, by defect", "Se in place of P at the dislocations of BP, by dislocation"], "definition": "The defect's energy in the perfect crystal less that at its best place found at the core, each over the same cell without it, so that a positive value means attraction. The defect is defined by the atoms added and removed, and may take any shape. The main value has the Fermi level at the middle of each method's own gap, and on each side the charge that HSE06 makes stable there, among those found. The cores' own bands keep their filling.", "cell": "A periodic cell of 576 atoms, 12.8 Å long along the line, has two straight dislocations of opposite sign, joined by a ribbon of intrinsic stacking fault. Each lies 15 Å from the nearest other, and the cell was strained to cancel its mean stress, except along the line. The two cores are chemically unlike, and can carry opposite charges, which shifts each one's electrostatic potential. One dislocation takes the defect.", "method": "Plane-wave PAW DFT in our DFT code, at 0 K, with no vibrations or spin–orbit coupling. Every run has a cutoff of 330 eV (the middle of its fade, and below the program's default for many elements) and Gaussian smearing of 0.01 eV. r²SCAN relaxed the structures, at its own lattice. The values in HSE06 and a dielectric-dependent r²SCAN hybrid (11.4% exact exchange, which is 1/ε∞ in r²SCAN) are single points on those. Each supercell's energy follows our DFT code's search for lower electronic states, magnetic ones included. The reference is a perfect supercell of 576 atoms with the same length along the line. Forces are under 0.02 eV/Å, at the k-point (¼, ¼, ¼). Charged cells have Kumagai and Oba's correction, with r²SCAN's static permittivity (a mean of 8.8), and the two cells are aligned by the potential at the atoms farthest from the cores. A charge counts only where our own test finds its carriers bound to the defect, and not spread through the cell or along a core. A carrier that only a hybrid's own relaxation would trap is missed.", "search": "At the core the learned potential PET-MAD made 68 relaxations, from unlike sites and from random leaps. At each charge of the main search another learned potential relaxed 48 starts. DFT relaxed 13 structures: the lowest of those and some sites picked for their strain or bonding, and at other charges its own lowest and some with a bond opened. The perfect crystal was searched likewise, with 3 in DFT.", "known_errors": "This kind of calculation missed its small check against measurements. In Si, r²SCAN binds neutral O 44% and neutral B 90% more strongly than measured, and neutral Au 53% more weakly, though measurements average over sites. A weaker check of sites, mostly against images of nitride alloys, passed with 9 of 10: in eight cases in GaN, AlN and diamond (four from one experiment) r²SCAN puts the solute on the observed side of the core, as its size alone would, and in GaN it picks the dislocation that gathers more Al, but not the one that gathers more Mg. Binding energies in other hosts, and the charge levels, are unchecked. In 15 repeats, a cell with 1.8 times the atoms changed r²SCAN's binding by 0.025 eV (3%) on average, and by up to 0.08 eV (20%) for a charged dopant in GaAs. In 5, a longer line changed it by 0.016 eV (1%) on average. In 29 random cases, two searches from different seeds, one twice as wide and neither with exchanges of atoms, gave main values within 0.05 eV in 25. For a vacancy and an interstitial in SiC they differed by 0.6 and 0.7 eV (19 and 66%). In 6 cases the energy at some charge differed by over 0.1 eV, so the other charges and the levels are less sure. On 67 bindings in 14 semiconductors, r²SCAN in VASP differed by 0.024 eV (2%) on average, and at most by 0.18 eV (43%), for Cu in InP. That leaves out five in which VASP ended in another spin state, and those in which it gave no value. In 58 tests of r²SCAN, PBEsol and RPBE on small cells, these settings gave forces within 0.5% of those at 600 eV with the default cores.", "doubts": ["A charged defect's binding here includes the electrostatic potential of a charged line, which depends on the distance to the other core, and in a real crystal on its screening."], "charge": {"at_the_core": 1, "in_the_perfect_crystal": 1}, "binding_energy_eV": {"r²SCAN": 0.71, "HSE06": 0.71, "dielectric-dependent r²SCAN hybrid": 0.72}, "agreement": "All find attraction. They span 0.01 eV, or 1% of their mean size.", "by_charge": {"+1": {"r²SCAN at the core": "4 B at 2.11–2.17 Å, 0.0 μB", "r²SCAN in the perfect crystal": "4 B at 2.07–2.08 Å, 0.0 μB", "binding_eV": {"r²SCAN": 0.71, "HSE06": 0.71}}, "0": {"r²SCAN at the core": "changes the other dislocation's bonds, probably by passing carriers to it", "r²SCAN in the perfect crystal": "leaves electrons in a band"}, "−1": {"r²SCAN at the core": "leaves electrons in a band", "r²SCAN in the perfect crystal": "leaves electrons in a band"}}, "charge_levels": {"about": "Transitions between the charges that count, in eV above the perfect crystal's valence edge, so with no shallow, hydrogen-like ones. HSE06 has only the charges that r²SCAN makes stable, or nearly so, in or near its gap, at the core or in the crystal. The core's are given only within the window in which the clean core stays neutral, as judged by the clean array's bands and by opening a bond to trap two carriers.", "r²SCAN": {"crystal's_gap": 1.42, "in_the_perfect_crystal": "none found", "window": [0.15, 1.15], "at_the_core": "none found", "binding_eV_with_the_Fermi_level_at_the_window's_ends": [0.71, 0.71]}, "HSE06": {"crystal's_gap": 1.96, "in_the_perfect_crystal": "none found", "window": [0.16, 1.69], "at_the_core": "none found", "binding_eV_with_the_Fermi_level_at_the_window's_ends": [0.71, 0.71]}}, "by_place": {"about": "r²SCAN's binding at each unlike place that it relaxed, with the charge +1 there and in the perfect crystal.", "columns": ["x from the core's middle (Å)", "y", "the clean site's volume (% over the crystal's)", "nearest atoms", "binding (eV)"], "rows": [[1.7, -0.2, 11.2, "4 B at 2.11–2.17 Å", 0.71], [-1.5, -0.2, 10.8, "4 B at 2.10–2.18 Å", 0.69], [-0.4, -2.8, 5.3, "4 B at 2.02–2.24 Å", 0.49], [-1.6, -0.2, -0.5, "4 B at 2.00–2.11 Å", 0.44], [-0.8, 5.1, -3.7, "4 B at 2.00–2.07 Å", 0.1], [6.6, 7.6, 0.0, "4 B at 2.07–2.08 Å", 0.02, "between the dislocations"]]}, "structures_in_r²SCAN": {"about": "Of the main states. Atoms are given in Å from the guest, with z along the line, and at the core y normal to {111}. The crystal's nearest neighbours are 1.96 Å apart. A Löwdin charge depends on its basis, and suits only a comparison of the two places.", "clean_core": {"period_ang": 6.42, "in_6.42_ang_of_line": {"rings_of_3_4_5_or_7_atoms": {"5": 3}, "atoms_without_their_four_usual_neighbours": {"B bonded to 1 B and 3 P": 2}}, "shortest_and_longest_bonds_ang": {"B–P": [1.9, 2.07], "B–B": [1.89, 1.89]}, "least_and_greatest_bond_angle_deg": [88, 128]}, "at_the_core": {"ang_from_the_core's_middle": 1.7, "side": "level with its middle", "clean_site's_Voronoi_volume_percent_over_the_crystal's": 11.2, "clean_site's_neighbours": {"B": 4}, "electron's_potential_energy_at_the_clean_site_over_the_far_atoms'_eV": 0.34, "nearest_atoms": "4 B at 2.11–2.17 Å", "ang_off_its_site": 0.04, "host_atoms_that_moved_over_0.3_bonds": 0, "Lowdin_charge_e": 0.62, "moment_added_to_the_cell_muB": 0.0, "charge_correction_eV": 0.1, "atoms": ["Se 0.00 0.00 0.00", "B 1.04 0.68 -1.70", "B -0.14 -2.09 -0.35", "B 1.15 0.67 1.66", "B -1.69 0.89 1.04", "P 0.81 -2.68 1.27", "P 0.12 -0.01 3.15", "P -1.59 2.71 0.37", "P 1.14 2.64 -1.50", "P 2.91 -0.05 1.50", "P 2.85 -0.04 -1.69", "P 0.13 -0.01 -3.31", "B 0.26 3.30 0.17", "B -1.56 0.83 2.86", "P -3.30 0.01 0.62", "P 1.17 2.65 1.74", "P -2.07 -2.59 -0.65", "P 0.81 -2.67 -1.96", "B -0.11 -1.98 2.86"]}, "in_the_perfect_crystal": {"nearest_atoms": "4 B at 2.07–2.08 Å", "ang_off_its_site": 0.0, "host_atoms_that_moved_over_0.3_bonds": 0, "Lowdin_charge_e": 0.76, "moment_added_to_the_cell_muB": 0.0, "charge_correction_eV": 0.1, "atoms": ["Se 0.00 0.00 0.00", "B -0.98 0.69 -1.69", "B -0.98 0.69 1.69", "B 0.00 -2.08 0.00", "B 1.96 0.69 0.00", "P 0.01 0.00 -3.23", "P 0.01 0.00 3.23", "P -0.93 2.65 -1.61", "P -2.80 0.00 1.61", "P -0.93 2.65 1.61", "P 0.94 -2.64 1.62", "P 0.94 -2.64 -1.62", "P -2.80 0.00 -1.61", "P 2.80 0.00 1.62", "P 1.86 2.65 0.00", "P 2.80 0.00 -1.62", "P -1.87 -2.64 0.00"]}}, "run_times": ["r²SCAN relaxation of the host alone in the dipole's cell, with a search for lower electronic states, in our DFT code (576 atoms): 23 s on one H100.", "a search of a defect's sites and shapes, with the learned potential PET-MAD, 2 runs (576 atoms): 264 to 435 s each on 16 vCPUs (AMD EPYC 9755).", "r²SCAN relaxation of the defect in the dipole's cell, with a search for lower electronic states, in our DFT code, 13 runs (576 atoms): 19 to 154 s each on one H100.", "relaxations with a learned potential, and not DFT, 6 runs (576 atoms): 4 to 8 s each on one shared H100.", "HSE06 single point of the defect in the dipole's cell, with a search for lower electronic states, in our DFT code (576 atoms): 37 s on one H100.", "HSE06 single point of the host alone in the dipole's cell, with a search for lower electronic states, in our DFT code (576 atoms): 33 s on one H100.", "r²SCAN relaxation of carriers that the clean core traps, in the dipole's cell, with a search for lower electronic states, in our DFT code, 2 runs (576 atoms): 23 to 29 s each on one H100.", "dielectric-dependent r²SCAN hybrid single point of the defect in the dipole's cell, with a search for lower electronic states, in our DFT code (576 atoms): 44 s on one H100.", "dielectric-dependent r²SCAN hybrid single point of the host alone in the dipole's cell, with a search for lower electronic states, in our DFT code (576 atoms): 44 s on one H100.", "r²SCAN relaxation of the host alone in the perfect supercell, with a search for lower electronic states, in our DFT code (576 atoms): 20 s on one H100.", "r²SCAN relaxation of the defect in the perfect supercell, with a search for lower electronic states, in our DFT code, 3 runs (576 atoms): 19 to 36 s each on one H100.", "HSE06 single point of the defect in the perfect supercell, with a search for lower electronic states, in our DFT code (576 atoms): 36 s on one H100.", "HSE06 single point of the host alone in the perfect supercell, with a search for lower electronic states, in our DFT code (576 atoms): 32 s on one H100.", "dielectric-dependent r²SCAN hybrid single point of the defect in the perfect supercell, with a search for lower electronic states, in our DFT code (576 atoms): 44 s on one H100.", "dielectric-dependent r²SCAN hybrid single point of the host alone in the perfect supercell, with a search for lower electronic states, in our DFT code (576 atoms): 41 s on one H100."]}